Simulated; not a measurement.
{"formula": "C12H24INaO6", "space_group": "R-3", "property": "Bader charges", "method": {"name": "r²SCAN+rVV10, with Bader's analysis of the density", "program": "our DFT code", "known_error": "In our tests on over 100 crystals, our DFT code's and VASP's mean charges of an element differed by 0.01 e in the median, and by about 0.3 e at most, in perchlorates, where our DFT code's match a calculation with all the electrons."}, "notes": ["A Bader charge is not an oxidation state: in a salt it's usually smaller, and in an alloy it also counts how the atoms share the space.", "Our own script averages the atoms' charges, and gives any maximum of the density on a bond between two like atoms of a non-metal or metalloid to those atoms.", "The values leave out spin–orbit coupling.", "The remaining notes are on the crystal's structure and ground state.", "The gap in r²SCAN+rVV10 is typically 20 to 30% too narrow, by our tests.", "With spin–orbit coupling a gap in r²SCAN+rVV10 is usually too narrow, so it needn't be nearer the real one than the gap without."], "caution": "The crystal's structure or ground state is in some doubt; see the notes after the results.", "values": {"mean_charges_e": {"Na": 0.9, "H": 0.04, "C": 0.47, "O": -1.13, "I": -0.78}, "mean_basin_volumes_Å3": {"Na": 7.9, "H": 6.7, "C": 7.4, "O": 12.9, "I": 63.6}}, "structure": {"cell": {"a": 10.627, "c": 12.274}, "sites": [["Na", "3a", 0, 0, 0], ["H", "18f", -0.0008, 0.4863, 0.305], ["H", "18f", 0.0159, 0.8857, 0.2509], ["H", "18f", 0.0315, 0.7316, 0.2143], ["H", "18f", 0.0216, 0.7528, 0.7202], ["C", "18f", 0.0149, 0.5262, 0.3885], ["C", "18f", 0.0411, 0.2225, 0.7852], ["O", "18f", 0.0769, 0.2079, 0.8951], ["I", "3b", 0, 0, 0.5]], "relaxed_in": "r²SCAN+rVV10", "starting_structure": "a measured one from the Crystallography Open Database"}, "ground_state": {"method": "r²SCAN+rVV10", "program": "our DFT code", "energy_above_hull_meV_per_atom": 199, "magnetic_order": "none"}, "notes_on_the_results": {"notes": ["The remaining notes are on the crystal's structure and ground state.", "Its volume ends 5% smaller than in the measured structure from which it began."]}, "run_times": {"this_property": ["Our DFT code, r²SCAN+rVV10 single point with Bader charges (44 atoms, 108 k-points): 14 s on 16 vCPUs (AMD EPYC)."]}}